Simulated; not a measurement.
{"formula": "BiCdS2Br", "space_group": "C2/m", "property": "point defect", "of": {"defect": "N on S's site", "site": ["S", "4i", 0.0812, 0, 0.7564]}, "method": {"name": "DD-RSH-CAM supercell at one k-point, with the atoms held where r²SCAN left them after a search in PBEsol, and corrected for its size", "program": "VASP 6.6.1, with our DFT code for the band gap and the permittivities, and pydefect 0.10.1 for the correction", "known_error": "Four deep acceptors' levels were 0.4 to 1.2 eV deeper than measured."}, "notes": ["Charges from +1 to −1 were calculated, in a supercell of 50 atoms whose images lie 9.7 Å apart. There, at one mean-value k-point, away from Γ, VASP relaxed nine defect structures with PBEsol, and then, with r²SCAN, the best at each charge that the defect held. A relaxation stops, often at its first step in the second functional, once it is predicted to gain under 4 meV more in the first or 8 meV in the second, and that gain is counted. One that runs out of steps may have up to 50 meV left. The size correction (after Kumagai and Oba) uses a static permittivity of 15 to 53 by axis. Of two sites it is on the one that is lowest at a charge of −1, by 0.47 eV in PBEsol. Its other charges were started only there, and on another site its levels may differ.", "VASP then ran DD-RSH-CAM on four of the defect's structures and on the perfect cell, with the atoms held. Those are the states that were stable in r²SCAN or might become so, and the hybrid hasn't tested any other charge. The valence-band top is the perfect cell's highest level, moved by r²SCAN's step from its k-point to the true top, and the gap of 2.9 eV is DD-RSH-CAM's by our DFT code. These values leave out spin–orbit coupling, which narrows the ground state's gap by 0.43 eV. DD-RSH-CAM's share of exact exchange falls from 100% at short range to 14% at long range, which is the inverse of the crystal's electronic permittivity, and is half way between at 0.4 Å.", "Only the nearest neighbours are listed, so longer bonds may be left out.", "The remaining notes are on the crystal's structure and ground state.", "Without spin–orbit coupling, the gap in r²SCAN of a compound of Pb, Bi or Po can be far wider than the real one, as it is in PbTe and Bi₂Te₃.", "With spin–orbit coupling a gap in r²SCAN is usually too narrow, so it needn't be nearer the real one than the gap without."], "caution": "Some of these results are doubtful; see the notes after them.", "structure": {"cell": {"a": 13.073, "b": 4.03, "c": 9.656, "beta": 91.58}, "sites": [["Bi", "4i", 0.283, 0, 0.1941], ["Cd", "2a", 0, 0, 0], ["Cd", "2c", 0, 0, 0.5], ["S", "4i", 0.0812, 0, 0.7564], ["S", "4i", 0.3563, 0, 0.9464], ["Br", "4i", 0.3625, 0, 0.57]], "relaxed_in": "r²SCAN", "starting_structure": "a measured one from the Crystallography Open Database"}, "values": {"host_band_gap_eV": 2.87, "stable_charges": [0, -1], "transition_levels": [{"charges": "0/-1", "above_valence_band_eV": 0.33, "below_conduction_band_eV": 2.54}]}, "ground_state": {"method": "r²SCAN", "program": "our DFT code", "energy_above_hull_meV_per_atom": 0, "magnetic_order": "none"}, "notes_on_the_results": {"notes": ["As the Fermi level rises through the gap, the defect's charge goes from 0 to −1. (0/−1) lies 0.33 eV above the valence-band top and 2.54 eV below the conduction-band bottom. No positive state was found to be stable in the gap (though the crossing (+1/0) lies only 0.28 eV inside the valence band).", "Counting from the valence-band top, the study from r²SCAN's energies, in HSE06's gap of 2.6 eV, has (+1/0) at 0.03 eV; (0/−1) at 0.33 eV. That puts (+1/0) 2.55 eV and (0/−1) 2.25 eV below HSE06's conduction-band bottom. Not all of that study's levels are settled.", "At a charge of −1, it has 2 Cd at 2.24 to 2.28 Å and 2 Bi at 2.26 Å, where S had 2 Cd at 2.61 to 2.67 Å and 2 Bi at 2.72 Å, and lies 0.4 Å off the site, and one Cd atom has moved 0.8 Å towards the defect's site. At a charge of 0, with one unpaired electron and 52% of the atoms' spin on one N, it has 2 Cd at 2.28 Å and 2 Bi at 2.28 Å, where S had 2 Cd at 2.61 to 2.67 Å and 2 Bi at 2.72 Å, and lies 0.4 Å off the site, and one Cd atom has moved 0.8 Å towards the defect's site.", "At a charge of 0, DD-RSH-CAM leaves a force of 0.7 eV/Å, net of any in the perfect cell, on an atom, so that state might gain up to some tenths of an eV by relaxing."]}, "run_times": {"this_property": ["Our DFT code, r²SCAN DFPT permittivity and Born charges with their ground state (10 atoms, 60 k-points, further k-points of its own for the field's response): 37 s on 16 vCPUs (AMD EPYC).", "Our DFT code, RPA@r²SCAN dielectric matrix at one q-point with its ground state (10 atoms, 3 k-points, 1,061 empty bands, 150 eV screening cutoff): 30 s on 16 vCPUs (Intel Xeon).", "Our DFT code, DD-RSH-CAM single point (10 atoms, 48 k-points): 93 s on 16 vCPUs (Intel Xeon).", "Our DFT code, DD-RSH-CAM's screened stand-in single point with band energies (10 atoms, 48 k-points, bands at 1 k-point): 1.7 min on 16 vCPUs (Intel Xeon).", "Our DFT code, r²SCAN single point, 2 runs (10 atoms): 8 s (40 k-points) and 15 s (162 k-points) on 4 vCPUs (AMD EPYC).", "Our DFT code, HSE06 single point with band energies (10 atoms, 48 k-points, bands at 1 k-point): 42 s on 16 vCPUs (AMD EPYC).", "Our DFT code, r²SCAN single point with band energies (10 atoms, 96 k-points, bands at 4 k-points): 19 s on 4 vCPUs (Intel Xeon).", "Our DFT code, r²SCAN DFPT Γ-point phonons, permittivity and Born charges with their ground state (10 atoms, 60 k-points, further k-points of its own for the field's response): 53 s on 16 vCPUs (AMD EPYC).", "pydefect, finite-size charge corrections, 20 runs: 2 to 5 s each on 4 vCPUs, summing to 55 s.", "Its runs, timed or not, include those on the perfect crystal, and the semilocal search for the defect's structures."]}}